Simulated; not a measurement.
{"formula": "Cs3Bi2Br9", "space_group": "P-3m1", "property": "point defect", "of": {"defect": "interstitial Br"}, "method": {"name": "r²SCAN+rVV10 supercell at one k-point, searched from several starting structures in PBEsol, corrected for its size, and set against HSE06's band edges", "program": "VASP 6.6.1, with our DFT code for the band edges and the permittivity, and pydefect 0.10.1 for the correction", "known_error": "This sort of defect wasn't checked systematically, but donors' levels deeper than 0.1 eV were 0.4 eV from measured ones on average, and anion vacancies' 0.6 eV, and localised holes were up to 0.8 eV too deep; formation energies were 0.5 eV off for Schottky and Frenkel pairs, nearly all in halides, and a like calculation of neutral oxygen vacancies was 0.8 eV off."}, "notes": ["Only its likeliest places were calculated, so a lower one may have been missed. Only the nearest neighbours are listed, so longer bonds may be left out. In such a compound of Bi, HSE06's gap may be too wide as well as too narrow, and the levels' depths err with it. The edges' error also passes into the formation energies of charged states, and of those with a shallow or localised carrier.", "The remaining notes are on the crystal's structure and ground state.", "Without spin–orbit coupling, the gap in r²SCAN+rVV10 of a compound of Pb, Bi or Po can be far wider than the real one, as it is in PbTe and Bi₂Te₃.", "With spin–orbit coupling a gap in r²SCAN+rVV10 is usually too narrow, so it needn't be nearer the real one than the gap without."], "caution": "Some of these results are doubtful; see the notes after them.", "values": {"host_band_gap_eV": 3.13, "stable_charges": [1, 0, -1], "transition_levels": [{"charges": "+1/0", "above_valence_band_eV": null, "below_conduction_band_eV": null}, {"charges": "0/-1", "above_valence_band_eV": 1.29, "below_conduction_band_eV": 1.84, "kind": "hole localised at the defect"}], "formation_energy_with_fermi_level_at_valence_band_top_eV": {"+1": 1.32, "0": 1.35, "-1": 2.64}, "formation_energy_with_fermi_level_in_mid_gap_eV": 1.08, "growth_for_these_energies": {"favours_the_defect": "most", "chemical_potentials_from_elements_at_0_K_eV": {"Br": -1.08}, "in_equilibrium_with": ["Br₂ gas at 1000 K and 1 bar"]}, "opposite_growth": {"chemical_potentials_from_elements_at_0_K_eV": {"Br": -1.2}, "in_equilibrium_with": ["elemental Bi", "solid Cs₃BiBr₆ from OQMD"], "adds_to_formation_energy_eV": 0.12}, "unpaired_electrons": {"+1": 0, "0": 1, "-1": 0}, "capture_of_a_carrier": {"charge_before": 0, "captures": "electron", "zero_phonon_line_eV": 1.84, "relaxation_energy_eV": 1.33, "mean_phonon_energy_meV": 19, "huang_rhys_factor": null, "classical_barrier_to_nonradiative_capture_eV": 0.05, "emission_peak_if_radiative_eV": null, "emission_width_at_300_K_eV": null}}, "structure": {"cell": {"a": 7.896, "c": 9.798}, "sites": [["Cs", "1a", 0, 0, 0], ["Cs", "2d", "1/3", "2/3", 0.336], ["Bi", "2d", "1/3", "2/3", 0.8068], ["Br", "3e", 0.5, 0, 0], ["Br", "6i", 0.1638, 0.8362, 0.6593]], "relaxed_in": "r²SCAN+rVV10", "starting_structure": "a measured one from the Crystallography Open Database"}, "ground_state": {"method": "r²SCAN+rVV10", "program": "our DFT code", "energy_above_hull_meV_per_atom": 0, "magnetic_order": "none"}, "notes_on_the_results": {"notes": ["Charges from +1 to −1 were calculated, in a supercell of 56 atoms whose images lie 9.8 Å apart. There, at one mean-value k-point, away from Γ, VASP relaxed nine defect structures with PBEsol, and then, with r²SCAN+rVV10, the best at each charge that the defect held. A relaxation stops, often at its first step in the second functional, once it is predicted to gain under 4 meV more in the first or 8 meV in the second, and that gain is counted. One that runs out of steps may have up to 50 meV left. The size correction (after Kumagai and Oba) uses a static permittivity taken as 9.5 to 9.7 by axis. In our DFT code's perturbation theory with r²SCAN a polar vibration is too near zero in frequency to fix the permittivity, and that vibration is taken as real and very soft.", "Aligned by the mean electrostatic potential, HSE06's valence-band top lies 0.24 eV below r²SCAN+rVV10's, and its conduction-band bottom 0.14 eV above r²SCAN+rVV10's, whose gap is 2.75 eV with the supercell's settings. These values leave out spin–orbit coupling, which narrows the ground state's gap by 0.85 eV. Unless it is said below, a deep level stays put while those edges move, so its depth changes by that edge's shift.", "The level (+1/0) isn't settled, since if the localised hole comes out too deep, it comes out too near the valence band. The crossing (+1/−1) doesn't depend on that, and lies 0.66 eV above the valence-band top. At the level (0/−1) the hole is localised on a pair of Br that were 3.40 Å apart. Its energy is taken from the orbital that it empties, in the distorted cell with that orbital filled, since r²SCAN would spread it out, and moves with the valence-band top from r²SCAN to HSE06.", "At a charge of −1, it has 2 Bi at 2.91 to 3.16 Å, 3 Br at 3.40 to 3.45 Å and 2 Cs at 3.45 to 3.49 Å, and one Br atom has moved 1.7 Å away from it. At a charge of +1, it has 2 Br at 2.49 to 2.64 Å, and 2 Br atoms have moved 0.7 to 0.9 Å off their sites. At a charge of 0 the defect has the localised hole. It is shared by two Br, which close from 3.40 to 2.81 Å and hold 47% and 45% of its orbital.", "From its element at 0 K, whatever else that would form, it costs 1.08 eV less.", "At a charge of 0 the defect can capture an electron from the conduction-band bottom, which frees 1.84 eV. The atoms then move, by 17.1 amu^½ Å in mass-weighted distance, and give 1.33 eV to phonons, so the emission peaks at 0.51 eV. Of that relaxation, 0.24 eV is the correction for the cell's size, mostly for the ions' polarisation beyond it. The motion and its forces are only those within the cell. By the forces that set off that motion, the phonons' mean energy is 19 meV, and so the Huang–Rhys factor is 71. That makes the band 0.37 eV wide at half its height in the cold, and 0.63 eV at 300 K. The two states' parabolas cross 0.05 eV up, which is the classical barrier to capture without light. Any error in HSE06's gap passes into these energies. Stiff modes rule the phonons' mean energy, and far softer ones the atoms' motion, so that Huang–Rhys factor can't be trusted. By these energies so much of what the capture frees goes to phonons that it would hardly give light, so its peak and width are only for information. In our tests in GaN, this method's emission peaks were 0.15 to 0.9 eV too low.", "At a charge of +1 at least one starting structure didn't settle, or rearranged the whole cell, and is left out.", "Whether the perfect crystal traps a hole as deeply isn't known.", "These numbers aren't settled, and are only for information. Counted from the valence-band top, the runs put the level (+1/0) at 0.03 eV.", "Br₂ is taken as no richer than at 1000 K and 1 bar, and all else is at 0 K. With the Fermi level less than 0.49 eV below the conduction-band bottom its energy is below zero, so it would form until it had pushed the Fermi level back.", "Another form of this crystal is 4 meV per atom lower, so this one may be unstable to a distortion that this supercell can't hold."]}, "run_times": {"this_property": ["Our DFT code, r²SCAN single point, 2 runs (14 atoms): 8 s (18 k-points) and 23 s (100 k-points) on 4 vCPUs (AMD EPYC).", "Our DFT code, r²SCAN single point with band energies (14 atoms, 18 k-points, bands at 45 k-points): 11 s on 16 vCPUs (AMD EPYC).", "Our DFT code, r²SCAN single point with band energies (14 atoms, 18 k-points, bands at 15 k-points): 18 s on 4 vCPUs (AMD EPYC).", "Our DFT code, HSE06 single point with band energies (14 atoms, 18 k-points, bands at 2 k-points): 85 s on 16 vCPUs (Intel Xeon).", "Our DFT code, r²SCAN single point with band energies (14 atoms, 36 k-points, bands at 4 k-points): 14 s on 4 vCPUs (Intel Xeon).", "Our DFT code, r²SCAN DFPT Γ-point phonons, permittivity and Born charges with their ground state (14 atoms, 36 k-points, further k-points of its own for the field's response): 56 s on 16 vCPUs (Intel Xeon).", "pydefect, finite-size charge corrections, 16 runs: 2 to 4 s each on 4 vCPUs (AMD EPYC), summing to 39 s.", "Its runs, timed or not, include those on the perfect crystal, and any on an element, but not those behind its hull of competing phases."]}}